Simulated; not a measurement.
{"series": "Core levels after a step on hydroxylated wurtzite ZnO(10-10), with 3.0 terminal OH, 3.0 bridging OH and 3.0 H₂O per nm²: TiL₄ binds at O–H and loses L as HL", "what_changes": "the ligand L", "about": "These values are gathered from the members' own records, and the series may have further members that aren't given here. A pair of members is compared in the methods that have both. The methods disagree on it if two put it in opposite orders, each by more than any stated margin, and it's otherwise too close to tell if one is within that margin. Signs are counted likewise. A percentage is null where the mean size is within the margin. Agreement between methods doesn't show that they're right.", "quantities": [{"quantity": "Ti 2p3/2 binding energy from the clean face's vacuum level, in eV", "methods_and_checks": ["Plane-wave PAW DFT in VASP 6.6.1, as the difference of total energies with and without a core hole, corrected on a surface for the hole's periodic images. Each functional takes the same structure, which r²SCAN+rVV10 in our DFT code relaxed, mostly from a learned potential's proposal. Each element's binding energies are tied to one measured line, so the functionals' agreement on their size shows little, and it's their changes between members that test them. The runs have a frozen core, and on our test molecules r²SCAN's 2p shifts of Al, Si, P and S were on average 6 to 7% larger than all-electron PySCF's, by up to 0.6 eV, and some metals' were off by as large a share or more. A small shift whose initial- and final-state parts nearly cancel can be off by a larger one. A member with unlike atoms of an element gives the sort that its note names. Unless the quantity names an element, that atom can be of another element from one member to the next, as the one that binds comes first. Outside metals each face has its own zero, its vacuum level, so a change of binding energy between faces includes that of their potentials, and spectra wouldn't show it as it stands. Members can differ in their site and coverage, and their own records have the known errors."], "members": [{"member": "Cl", "note": "2p3/2 of Ti in Cl3Ti, bonded to 3 Cl, and to 2 O of the surface; its own record has a doubt; its sort is unchecked against measurements. Its energy was slow to settle, probably as electrons drifted into a level that the hole pulls down, so every functional's value may include some or all of that transfer.", "r²SCAN": 461.8, "HSE06": 461.97, "PBEsol": 461.37}, {"member": "OiPr", "note": "2p3/2 of Ti in C9H21O3Ti, bonded to 3 O, and to O of the surface; its own record has a doubt; its sort is unchecked against measurements. Its energy was slow to settle, probably as electrons drifted into a level that the hole pulls down, so every functional's value may include some or all of that transfer.", "HSE06": 461.56, "PBEsol": 460.96}]}, {"quantity": "shift from the substrate's own line, of a surface atom that the species has changed, in eV", "methods_and_checks": ["Plane-wave PAW DFT in VASP 6.6.1, as the difference of total energies with and without a core hole, corrected on a surface for the hole's periodic images. Each functional takes the same structure, which r²SCAN+rVV10 in our DFT code relaxed, mostly from a learned potential's proposal. Each element's binding energies are tied to one measured line, so the functionals' agreement on their size shows little, and it's their changes between members that test them. The runs have a frozen core, and on our test molecules r²SCAN's 2p shifts of Al, Si, P and S were on average 6 to 7% larger than all-electron PySCF's, by up to 0.6 eV, and some metals' were off by as large a share or more. A small shift whose initial- and final-state parts nearly cancel can be off by a larger one. A member with unlike atoms of an element gives the sort that its note names. Unless the quantity names an element, that atom can be of another element from one member to the next, as the one that binds comes first. Outside metals each face has its own zero, its vacuum level, so a change of binding energy between faces includes that of their potentials, and spectra wouldn't show it as it stands. Members can differ in their site and coverage, and their own records have the known errors."], "members": [{"member": "Cl", "note": "1s of surface O bonded to Zn, and to Ti of the species; its own record has a doubt; its sort is unchecked against measurements", "r²SCAN": 0.01, "HSE06": 0.04, "PBEsol": -0.04}, {"member": "OiPr", "note": "1s of surface O bonded to Zn, and to Ti of the species; its sort is unchecked against measurements", "r²SCAN": -0.39, "HSE06": -0.36, "PBEsol": -0.43}], "agreement": {"margin": 0.1, "all methods": {"on_each_member's_sign": {"agree": 1, "disagree": 0, "too_close_to_tell": 1}, "on_each_pair's_order": {"agree": 1, "disagree": 0}}, "HSE06 against r²SCAN": {"on_each_member's_sign": {"agree": 1, "disagree": 0, "too_close_to_tell": 1}, "on_each_pair's_order": {"agree": 1, "disagree": 0}, "mean_difference": 0.03, "mean_absolute_difference_as_percent_of_the_mean_size": 15.0, "mean_absolute_difference_in_changes_between_members_as_percent_of_their_mean_size": 0.0}, "PBEsol against r²SCAN": {"on_each_member's_sign": {"agree": 1, "disagree": 0, "too_close_to_tell": 1}, "on_each_pair's_order": {"agree": 1, "disagree": 0}, "mean_difference": -0.045, "mean_absolute_difference_as_percent_of_the_mean_size": 22.5, "mean_absolute_difference_in_changes_between_members_as_percent_of_their_mean_size": 2.5}}}]}